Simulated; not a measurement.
{"conductor": "Ir (fcc)", "boundary": "Σ3 (552)/(112)[1-10] asymmetric tilt boundary", "disorientation_deg": 60.0, "series": ["The resistance of grain boundaries in Ir (fcc): the misorientation of the (111) twin, on other planes through [1-10]", "The resistance of the Σ3 (552)/(112)[1-10] asymmetric tilt boundary in cubic conductors"], "method": "Landauer transmission at zero bias between two semi-infinite perfect crystals, from plane-wave PAW DFT in our DFT code, in r²SCAN, PBEsol, LAK (the meta-GGA of Lebeda, Aschebrock and Kümmel) and PBEsol+SOC (with spin–orbit coupling), all on one structure. The junction's potential comes from a slab of 203 atoms, with about 15 Å or more of each crystal, k-points that span 38 Å or more, a Gaussian smearing of 0.1 eV and no search for lower electronic states. Each crystal's potential comes from a bulk run of its own. The plane waves fade out smoothly around 570 eV in r²SCAN, 330 eV in PBEsol, 570 eV in LAK and 330 eV in PBEsol+SOC. The conductance per area, G, is averaged over the electrons' energies at 300 K, with the atoms at rest, and is summed over 444 inequivalent k-points in r²SCAN, which the program refined. With G₁ and G₂ the perfect crystals' ballistic conductances, the specific resistance is 1/G − (1/G₁ + 1/G₂)/2, a formula that takes the arriving electrons' directions to be randomised. 1 fΩ m² is 10⁻¹⁵ Ω m². In r²SCAN, PBEsol, LAK and PBEsol+SOC we left out the program's second self-consistent run, at 300 K and on refined k-points.", "structure_found_by": "The clean boundary is flat, ordered and at 0 K. 1,080 trials on interatomic potentials, ranked by the learned potential PET-MAD, proposed its forms. r²SCAN relaxed the best in a periodic bicrystal, whose boundaries are about 17 Å apart, and this is the lowest that ended soundly, or the simplest that ties with it. It was then set between two perfect crystals at r²SCAN's lattice, which were held at the offset of that bicrystal's grains, and r²SCAN relaxed the 23 Å between them again, in a slab with about 7 Å or more of each.", "tests": "On 15 ordered grain boundaries in 11 conductors, 25 Å of each crystal in the slab changed the resistance by at most 0.5%. Relaxing a region about 10 Å thicker around each of those boundaries changed its resistance by at most 2%. As a second code, SIESTA with TBtrans repeated 200 of our smaller ordered boundaries in PBEsol, on the same structures and by the same formula. Of those, 95 had a guest, and 183 were drawn at random. It gave no result on 2 more. Our DFT code's whole resistance differed from SIESTA's by a median 1.3%, and by at most 20%.", "lab_check": "This method missed its lab check. As a share of what measured polycrystals show for each boundary crossed, which is itself uncertain by up to twofold, the median resistance of clean coincidence boundaries was about 90% in Al, 20% in Cu and 20% in Ni. Against less certain measurements it was about 50% in Au and 80% in Mo. Aluminium's coherent twin resisted 9 times as much as in its one measurement, in each of two programs. Earlier studies by this method missed too, as real boundaries in bulk metals resisted more than the calculated ones.", "results": {"r²SCAN": {"specific_resistance_fOhm_m2": 0.237, "conductance_per_fOhm_m2": 1.352, "perfect_crystal's_ballistic_conductance_per_fOhm_m2": {"lower grain": 1.98, "upper grain": 2.0}, "percent_of_channels_reflected": {"lower grain": 31.7, "upper grain": 32.3}, "percent_that_must_reflect_for_want_of_a_channel_at_the_same_wavevector_of_this_cell": {"lower grain": 3.0, "upper grain": 4.0}, "program's_estimate_of_the_k_sum's_error_in_the_conductance_percent": 0.5}, "PBEsol": {"specific_resistance_fOhm_m2": 0.235, "conductance_per_fOhm_m2": 1.363, "perfect_crystal's_ballistic_conductance_per_fOhm_m2": {"lower grain": 2.0, "upper grain": 2.01}, "percent_of_channels_reflected": {"lower grain": 31.7, "upper grain": 32.3}, "percent_that_must_reflect_for_want_of_a_channel_at_the_same_wavevector_of_this_cell": {"lower grain": 4.0, "upper grain": 5.0}, "program's_estimate_of_the_k_sum's_error_in_the_conductance_percent": 0.5}, "LAK": {"specific_resistance_fOhm_m2": 0.243, "conductance_per_fOhm_m2": 1.326, "perfect_crystal's_ballistic_conductance_per_fOhm_m2": {"lower grain": 1.95, "upper grain": 1.97}, "percent_of_channels_reflected": {"lower grain": 31.9, "upper grain": 32.6}, "percent_that_must_reflect_for_want_of_a_channel_at_the_same_wavevector_of_this_cell": {"lower grain": 3.0, "upper grain": 4.0}, "program's_estimate_of_the_k_sum's_error_in_the_conductance_percent": 0.5}, "PBEsol+SOC": {"specific_resistance_fOhm_m2": 0.27, "conductance_per_fOhm_m2": 1.254, "perfect_crystal's_ballistic_conductance_per_fOhm_m2": {"lower grain": 1.89, "upper grain": 1.9}, "percent_of_channels_reflected": {"lower grain": 33.7, "upper grain": 34.2}, "percent_that_must_reflect_for_want_of_a_channel_at_the_same_wavevector_of_this_cell": {"lower grain": 3.0, "upper grain": 4.0}, "program's_estimate_of_the_k_sum's_error_in_the_conductance_percent": 0.6}}, "range_across_methods_as_percent_of_their_mean": 14.4, "resistivity_that_one_such_boundary_across_a_line_every_10_nm_would_add_uOhm_cm": {"r²SCAN": 2.37, "PBEsol": 2.35, "LAK": 2.43, "PBEsol+SOC": 2.7}, "copper_calculated_likewise": {"boundary": "Σ3 (552)/(112)[1-10] asymmetric tilt boundary", "specific_resistance_fOhm_m2": {"r²SCAN": 0.095, "PBEsol": 0.0944, "LAK": 0.0979}, "this_boundary's_over_that": {"r²SCAN": 2.5, "PBEsol": 2.5, "LAK": 2.5}}, "the_boundary": {"about": "In r²SCAN, for the clean boundary in the periodic bicrystal. A bond joins atoms within 3.28 Å. An atom is disturbed if its neighbours lie, as a root mean square, over a tenth of the shortest bond from their places in either grain.", "lattice_constants_A": [3.845, 3.845, 3.845], "energy_J_m2": 0.776, "excess_volume_A3_per_A2": 0.15, "repeat's_area_A2": 54.3, "the_boundary's_plane_is": "no mirror or glide plane", "disturbed_atoms_per_nm2": 23.9, "net_bonds_missing_per_nm2": 7.4, "shortest_distances_A": {"bicrystal": {"Ir–Ir": 2.61}, "bulk": {"Ir–Ir": 2.72}}}, "its_electrons": {"method": "r²SCAN", "percent_reflected_at_0.15_eV_below_the_Fermi_level_at_it_and_0.15_eV_above": [33, 32, 31], "least_and_most_Bader_charge_e": {"between_the_crystals": {"Ir": [-0.04, 0.05]}, "in_the_lower_crystal": {"Ir": 0.0}}}, "structure": {"repeat_in_the_plane_A": [[2.7188, 0.0, 0.0], [0.0, 19.9791, 0.0]], "lower_crystal": {"fills_the_heights_below_A": 6.237, "vectors_A": [[-2.7188, 0.0, 0.0], [0.0, -19.9791, 0.0], [1.3594, -5.9197, 0.2616]], "atoms_A": [["Ir", 2.039, 2.96, 8.984]]}, "atoms_between_A": [["Ir", 2.039, 2.213, 6.365], ["Ir", 0.68, 16.269, 6.628], ["Ir", 2.039, 10.365, 6.893], ["Ir", 0.68, 4.439, 7.149], ["Ir", 2.039, 18.489, 7.412], ["Ir", 0.68, 12.588, 7.687], ["Ir", 2.039, 6.662, 7.93], ["Ir", 0.68, 0.727, 8.192], ["Ir", 2.039, 14.803, 8.482], ["Ir", 0.68, 8.888, 8.719], ["Ir", 2.039, 2.955, 8.965], ["Ir", 0.68, 17.015, 9.245], ["Ir", 2.039, 11.111, 9.512], ["Ir", 0.68, 5.182, 9.756], ["Ir", 2.039, 19.228, 10.026], ["Ir", 0.68, 13.328, 10.325], ["Ir", 2.039, 7.408, 10.546], ["Ir", 0.68, 1.473, 10.8], ["Ir", 2.039, 15.54, 11.111], ["Ir", 0.68, 9.627, 11.338], ["Ir", 2.039, 3.697, 11.578], ["Ir", 0.68, 17.746, 11.871], ["Ir", 2.039, 11.841, 12.132], ["Ir", 0.68, 5.918, 12.366], ["Ir", 2.039, -0.014, 12.614], ["Ir", 0.68, 14.065, 12.97], ["Ir", 2.039, 8.149, 13.162], ["Ir", 0.68, 2.209, 13.384], ["Ir", 2.039, 16.259, 13.748], ["Ir", 0.68, 10.391, 13.963], ["Ir", 2.039, 4.427, 14.173], ["Ir", 0.68, 18.443, 14.444], ["Ir", 2.039, 12.622, 14.782], ["Ir", 0.68, 6.65, 14.963], ["Ir", 2.04, 0.694, 15.205], ["Ir", 0.68, 14.897, 15.698], ["Ir", 2.039, 8.876, 15.758], ["Ir", 0.68, 2.902, 15.982], ["Ir", 0.68, 11.1, 16.56], ["Ir", 2.04, 18.34, 16.7], ["Ir", 2.04, 5.103, 16.775], ["Ir", 2.039, 13.347, 17.382], ["Ir", 0.68, 0.566, 17.523], ["Ir", 0.68, 7.315, 17.567], ["Ir", 2.04, 16.016, 18.018], ["Ir", 2.04, 2.781, 18.313], ["Ir", 2.04, 9.524, 18.357], ["Ir", 0.681, 18.243, 18.999], ["Ir", 0.68, 5.023, 19.111], ["Ir", 0.68, 11.739, 19.142], ["Ir", 2.04, 0.537, 19.849], ["Ir", 2.04, 7.248, 19.904], ["Ir", 2.04, 13.916, 19.927], ["Ir", 0.681, 16.104, 20.534], ["Ir", 0.681, 2.777, 20.648], ["Ir", 0.681, 9.457, 20.695], ["Ir", 2.04, 18.32, 21.396], ["Ir", 2.04, 5.003, 21.444], ["Ir", 2.04, 11.675, 21.477], ["Ir", 0.681, 0.557, 22.207], ["Ir", 0.681, 7.226, 22.238], ["Ir", 0.681, 13.898, 22.231], ["Ir", 2.04, 16.113, 22.949], ["Ir", 2.04, 2.779, 23.004], ["Ir", 2.04, 9.449, 23.025], ["Ir", 0.681, 18.322, 23.759], ["Ir", 0.681, 5.002, 23.797], ["Ir", 0.681, 11.667, 23.812], ["Ir", 2.04, 0.564, 24.565], ["Ir", 2.04, 7.225, 24.589], ["Ir", 2.04, 13.892, 24.573], ["Ir", 0.681, 16.108, 25.326], ["Ir", 0.681, 2.782, 25.355], ["Ir", 0.681, 9.449, 25.37], ["Ir", 2.04, 18.321, 26.122], ["Ir", 2.04, 5.0, 26.149], ["Ir", 2.04, 11.669, 26.157], ["Ir", 0.681, 7.223, 26.934], ["Ir", 0.681, 13.887, 26.927], ["Ir", 0.681, 0.557, 26.919], ["Ir", 2.04, 9.444, 27.72], ["Ir", 2.04, 16.103, 27.7], ["Ir", 2.04, 2.776, 27.712], ["Ir", 0.681, 11.664, 28.506], ["Ir", 0.681, 18.318, 28.491], ["Ir", 0.681, 4.997, 28.502], ["Ir", 2.04, 13.886, 29.28], ["Ir", 2.04, 0.559, 29.275], ["Ir", 2.04, 7.22, 29.281]], "upper_crystal": {"fills_the_heights_above_A": 29.676, "vectors_A": [[2.7188, 0.0, 0.0], [0.0, 6.6597, 0.0], [-1.3594, 2.2199, 0.7849]], "atoms_A": [["Ir", -0.679, 5.006, 26.144]]}}, "run_times": ["r²SCAN relaxation between two leads, in our DFT code (143 atoms): 561 s on 32 vCPUs (AMD EPYC).", "r²SCAN transmission in our DFT code, in which at least one calculation stopped for want of memory: 911 s on 32 vCPUs (Intel Xeon).", "r²SCAN transmission in our DFT code (203 atoms): 340 s on one H100.", "PBEsol transmission in our DFT code (203 atoms): 7,242 s on 32 vCPUs (Intel Xeon).", "LAK transmission in our DFT code, in which at least one calculation stopped for want of memory: 1,070 s on 32 vCPUs (Intel Xeon).", "LAK transmission in our DFT code (203 atoms): 369 s on one H100.", "PBEsol+SOC transmission in our DFT code (203 atoms): 1,551 s on one H100."]}